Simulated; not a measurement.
{"fragment": "CHCHCHCHCO", "formula": "C5H4O", "face": "Co(0001)", "about": "Part of a network of reactions for the thermal atomic layer deposition of Co on itself. The slab was cut from the crystal at rev-vdW-DF2's lattice (a = 2.478, c = 4.003 Å), and is 6.0 Å thick, with its lowest 50% of atoms held. It's a magnet in rev-vdW-DF2, with up to 1.7 μB on an atom, and the learned potentials that proposed its structures take no spin. In rev-vdW-DF2's tests of this slab with Cl, CO and an adatom, a finer k-mesh than the energies' moved an energy of adsorption by up to 0.02 eV (1.2%), a wider cell (where the site was the same) by 0.01 eV (0.7%), and more held layers by 0.02 eV (0.9%), where the percentages are of those energies' mean size. r²SCAN+rVV10 makes the clean slab a stronger magnet than rev-vdW-DF2 does (1.80 μB an atom against 1.67), and can stand apart on it: counted from CH₄ and H₂, it puts a C atom 0.67 eV higher, against at most 0.13 on the pure metals without spin.", "method": "Plane-wave PAW DFT. rev-vdW-DF2 made the structures and vibrations, from starts that learned potentials proposed, and r²SCAN+rVV10, optB88-vdW and RPBE are single points on those structures. optB88-vdW is close kin to rev-vdW-DF2, so their agreement shows little, and RPBE has no dispersion, so it binds large fragments too weakly. A star marks what is adsorbed. Each fragment is alone in its cell on a clean face, where a film that grows is crowded and rough. Energies are electronic, with no zero-point energy unless they say so. The slab is Co64, with its lowest 32 atoms held, in a cell of 0.85 nm² by 22.5 Å, with a dipole correction. Its k-mesh is 2×2 shifted for structures and 3×3 shifted for energies, which are extrapolated from a Gaussian smearing of 0.2 eV. Each energy had a search for lower electronic states. rev-vdW-DF2's also tested for a magnet, and the other methods have spin only where it found one. Free molecules and solids were relaxed in rev-vdW-DF2 too, in cells and meshes of their own, and each method has one cutoff for them and the slab. Atoms count as bonded within 1.22 times the sum of their covalent radii plus 0.1 Å, and hollows of different stacking aren't told apart. Wavenumbers are with the slab held still, so by the reduced mass the stretch of a bond to one of its atoms is too low, by up to about half where that atom is much the lighter.", "search": "The learned potential PET-MAD relaxed 112 starts, which were made by docking it at random sites. It then tried 96 changes to the lowest. Another learned potential relaxed 144 more starts. DFT relaxed 5 of the proposed structures.", "known_errors": ["Against 9 binding energies of H, O and small molecules on Ru, Rh and Ir, derived from measurements, the mean absolute error was 0.33 eV (29% of the mean size) in rev-vdW-DF2, 0.49 (43%) in r²SCAN+rVV10, 0.33 (29%) in optB88-vdW and 0.29 (25%) in RPBE. In rev-vdW-DF2, all of them were too strong. RPBE's error is mostly that of NH₃ and two alkanes, which it binds too weakly or not at all. In rev-vdW-DF2, 7 differences between them of over 0.2 eV (0.61 on average) were 25% off, and 100% had the right sign. So rev-vdW-DF2 missed our pass mark (0.2 eV and 25%, with differences under 50% off and 85% right in sign). Trends between faces are barely tested. No measured case had a halogen, a precursor or a large ligand, or was on Mo or a compound.", "A random 75 early fragments were searched again, about three times as hard and from another seed. In rev-vdW-DF2 that found a state over 0.1 eV lower (3% of a mean formation energy) in 6 of them, by at most 0.8 eV. The larger ones among them had had about 50 to 65 starts on PET-MAD, where later ones have 112."], "first_starts_that_became_something_else_on_PET-MAD": {"cyclo[C(O)CHCHCHCH]*": 6, "CHCHCCHCO* + H*": 1, "CCHCHCHC* + H* + O*": 1, "CHCCHCHCO* + H*": 1}, "formation_energy_eV": {"reaction": "5 CH4(g) + H2O(g) → CHCHCHCHCO* + 9 H2(g)", "rev-vdW-DF2": 5.16, "r²SCAN+rVV10": 6.09, "optB88-vdW": 5.27, "RPBE": 7.6, "range": "2.44 eV, 40% of their mean size (0.93 eV without RPBE)", "signs": "agree"}, "in_rev-vdW-DF2": {"bonded": "C to 3 Co; C to 1 Co (×3); C to 2 Co; O to 2 Co", "bonds_to_the_slab_Å": {"C1–Co(s)": [1.92, 2.0, 2.0], "C3–Co(s)": [2.06], "C5–Co(s)": [2.16], "C7–Co(s)": [2.12], "C9–Co(s)": [1.87, 2.02], "O10–Co(s)": [2.11, 2.16]}, "own_bonds_Å": {"C1–H2": 1.14, "C1–C3": 1.43, "C3–C5": 1.46, "C5–C7": 1.42, "C7–C9": 1.45, "C9–O10": 1.32}, "bader_charge_e": -1.18, "bader_charges_e": {"C1": -0.43, "C3": -0.09, "C5": -0.1, "C7": -0.12, "C9": 0.41, "O10": -1.04}, "work_function_eV": {"clean": 5.21, "with_it": 4.49}, "d_band_centre_of_the_bonded_atoms_when_clean_eV": -1.39, "moment_of_the_cell_μB": {"clean": 106.89, "with_it": 104.18}, "largest_move_of_a_slab_atom_Å": 0.18, "wavenumbers_cm-1": "105 169 184 257 288 306 380 422 461 483 513 577 686 747 773 800 889 917 1029 1075 1126 1178 1220 1320 1361 1389 2538 3020 3040 3070", "poses_and_their_eV_above_it_on_the_structures_mesh": [["C to 3 Co (×3); C to 1 Co (×2); H to 1 Co; O to 1 Co", 0.0], ["C to 3 Co; C to 1 Co (×3); C to 2 Co; O to 2 Co", 0.0], ["C to 3 Co (×3); C to 1 Co (×2); H to 1 Co; O to 1 Co", 0.02], ["C to 3 Co (×2); C to 1 Co (×2); C to 2 Co; O to 1 Co", 0.04]], "structure_Å": "C1 0.00 0.00 1.39; H2 0.91 -0.52 1.85; C3 -1.24 -0.30 2.04; H4 -1.33 -1.17 2.70; C5 -2.26 0.73 2.17; H6 -3.17 0.47 2.71; C7 -1.92 2.11 2.08; H8 -2.50 2.86 2.63; C9 -0.65 2.50 1.50; O10 -0.05 3.65 1.77; Co(s) -1.26 -0.74 0.03; Co(s) 1.26 -0.71 0.01; Co(s) 0.08 1.45 0.14; Co(s) -2.55 1.48 0.17; Co(s) -1.23 3.67 -0.04; Co(s) 1.25 3.62 0.11"}, "run_times": ["a search for a fragment's poses with the learned potential PET-MAD (74 atoms): 752 s on 16 vCPUs (AMD EPYC).", "relaxations with a learned potential, and not DFT (74 atoms): 20 s on one shared H100.", "rev-vdW-DF2 relaxation of a slab, 6 runs (64 to 74 atoms): 82 to 600 s each on 16 vCPUs (AMD EPYC, Intel Xeon).", "rev-vdW-DF2 single point on a slab, with a search for lower electronic states, 4 runs (64 to 74 atoms): 138 to 885 s each on 16 vCPUs (Intel Xeon).", "r²SCAN+rVV10 single point on a slab, with a search for lower electronic states, 2 runs (64 to 74 atoms): 241 to 421 s each on 16 vCPUs (AMD EPYC, Intel Xeon).", "optB88-vdW single point on a slab, with a search for lower electronic states, 2 runs (64 to 74 atoms): 277 to 556 s each on 16 vCPUs (Intel Xeon).", "RPBE single point on a slab, with a search for lower electronic states, 2 runs (64 to 74 atoms): 124 to 133 s each on 16 vCPUs (AMD EPYC).", "rev-vdW-DF2 force constants of an adsorbate by finite differences in the DFT code, 2 runs (74 atoms): 986 to 1,956 s each on 16 vCPUs (Intel Xeon)."]}